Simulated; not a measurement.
{"formula": "Li3N", "space_group": "P6/mmm", "property": "how the gap and the moments change with volume and pressure", "method": {"name": "a calculation under pressure, starting from the crystal as relaxed in optB86b-vdW", "program": "VASP 6.6.1", "run_in": "optB86b-vdW", "as_run": ["VASP calculated the response to pressure, in optB86b-vdW."], "in_general": "The crystal is held at 2% less and more volume, or 1% if its gap is narrow, with its shape and atoms relaxed, in the ground state's own method and magnetic order. The gap is that method's own, and not a hybrid's. No slope counts where the two sides differ widely, as when another band edge or spin state takes over. Our DFT code or VASP gives each cell's forces, stress, moments and levels. Our DFT code relaxes the atoms, and our own scripts do so for VASP, whose stress they correct for its cutoff. They also choose the cells and take differences."}, "values": {"gap's_slope_with_the_logarithm_of_the_volume_in_eV": -2.65, "gap's_slope_with_pressure_in_meV_per_GPa": 49.2, "least_direct_gap's_slope_with_the_logarithm_of_the_volume_in_eV": -2.89, "growth_of_the_moments_for_1%_more_volume_in_%": null, "bulk_modulus_under_hydrostatic_pressure_in_GPa": 54}, "structure": {"cell": {"a": 3.625, "c": 3.862}, "sites": [["Li", "1a", 0, 0, 0], ["Li", "2d", "1/3", "2/3", 0.5], ["N", "1b", 0, 0, 0.5]], "relaxed_in": "optB86b-vdW", "starting_structure": "a measured one from the Crystallography Open Database"}, "notes_on_the_results": {"notes": ["VASP calculated the response to pressure, in optB86b-vdW.", "Under pressure: with 2% less and more volume (steps of 0.02 in ln V), and the shape and atoms relaxed, the pressure changes by +1.12 and −1.03 GPa, which is a bulk modulus of 53.8 GPa. Each 1% of volume changes a by 0.33% and c by 0.34%.", "The optB86b-vdW gap changes by +53 meV when squeezed and by −52 meV when stretched, so dE/d ln V is −2.65 eV and dE/dP is 49.2 meV per GPa.", "The least direct gap changes by +58 meV when squeezed and by −57 meV when stretched, so its dE/d ln V is −2.89 eV and its dE/dP is 53.7 meV per GPa."]}, "run_times": {"this_calculation": ["The learned potential PET-OMat, finite-difference Hessian to precondition DFT's relaxation, 5 runs (4 atoms): 1 s each on 4 vCPUs (Intel Xeon), summing to 5 s.", "VASP, optB86b-vdW relaxation in a fixed cell, 5 runs (4 atoms, 10×10×10 k-mesh, 1 step): 14 to 21 s each on 16 vCPUs, summing to 80 s.", "VASP, optB86b-vdW single point with band energies, 3 runs (4 atoms, 294 k-points, bands at 58 k-points): 14 to 21 s each on 16 vCPUs, summing to 53 s.", "Together these used 36 vCPU-minutes."]}}